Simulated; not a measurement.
{"material": "amorphous SiO₂/largely crystalline HfO₂ with an oxide layer of 50% La and 50% Nb, at 10.9×10¹⁴ cations/cm²", "family": "thinner and thicker dipole layers between amorphous silica and largely crystalline hafnia", "design": {"dopant": "La", "codopant": "Nb", "share": 50, "cations": 12}, "added_cations_1e14_per_cm2": {"La": 5.44, "Nb": 5.44}, "method": "Learned potentials made this structure. NEP89 quenched the two films, and PET-MAD relaxed them, and then, with every mass set to 25 u, melted the middle of the stack at 5000 K, held it at 3200 K for 4.5 ps, cooled it to 1400 K in 9 ps and then to 100 K, and relaxed it. r²SCAN at 500 eV (PAW, Γ point, dipole correction) then relaxed it for up to 12 steps, towards 0.12 eV/Å. Atoms tagged 0 stayed where the potentials put them, and those tagged 2 moved as one body. The undoped stacks' and crystalline oxides' values were calculated beforehand in the DFT code, with the same PAW files. A threshold shift is the vacuum step of a blank, which is the same stack with a layer of HfO₂, less this stack's. The blank's layer has as many cations as this one. What HSE06 adds to the blank is taken from a blank with eight. No cell was tested for whether bonds still join the silica to the hafnia.", "check_against_measurements": "At this dose the method failed its check. With La, Al and Y, mean shifts from the blank were 0.37 V off, where predicting no shift gives 0.29, though the three came out in the measured order. From the stack with no layer, which wasn't the check's zero, they were 0.20 V off. The measured values were interpolated or scaled from other doses, and the other elements and quantities are unchecked at this one. Measured with La alone, in other stacks: −55 mV for each 10¹⁴/cm² (Suarez-Segovia et al., IEEE Electron Device Letters), and −0.35 V from a cap of unknown dose (Sato et al., VLSI Symposium 2008). No measured shift was compared for Nb.", "limits": "There is no silicon channel, gate metal or fixed charge, and the layer was put at the interface by hand. The potentials have no explicit long-range electrostatics. PET-MAD's energies favour large dipoles more than r²SCAN's do, so it probably exaggerates differences between layers. The slab's free faces can set its gap. The melt's height is fixed by an assumed volume for each oxide, which the added thickness mostly repeats.", "note": "This is one small glass. Its step scatters from glass to glass by 0.6 to 1.2 V, depending on the layer, so only the mean of many is a prediction. A state's shares are as the DFT code divides it among the atoms, and another division would give other shares.", "zero_of_the_shifts": "The blank only adds HfO₂ to HfO₂, which should shift nothing, yet its vacuum step lies 0.41 ± 0.05 V from that of the stack with no layer, for an unknown cause. So the zero of these shifts is unsure by about that much, and those from the blank were mostly more negative than the measured ones.", "threshold_shift_of_all_cells_V": {"mean": -0.447, "standard_error": 0.075, "cells": 128, "mean_from_the_stack_with_no_layer": -0.037}, "r2SCAN": {"vacuum_step_hafnia_less_silica_eV": -1.778, "slab_gap_eV": 3.159, "highest_filled_state_shares": {"O": 0.96, "Si": 0.01, "Hf": 0.02, "Nb": 0.01, "La": 0.01}, "lowest_empty_state_shares": {"O": 0.31, "Si": 0.0, "Hf": 0.06, "Nb": 0.62, "La": 0.01}, "threshold_shift_V": -0.027, "largest_force_left_eV_per_angstrom": 0.072, "dopants": {"La": {"effective_coordination_number": 5.45, "oxygen_bond_angstrom": 2.426, "share_of_its_oxygens_on_Si": 0.3, "share_of_its_oxygens_on_Hf": 0.48}, "Nb": {"effective_coordination_number": 5.1, "oxygen_bond_angstrom": 1.947, "share_of_its_oxygens_on_Si": 0.17, "share_of_its_oxygens_on_Hf": 0.63}}, "Si_O_Si_bridges": 42, "oxygens_on_one_Si": 12, "O_O_bonds": 0}, "structure_from_the_learned_potentials": {"cell_angstrom": [10.5, 10.5, 31.0], "elements": "O O Si O O O O Si O O O Si O O O Si O Si Si O O O O O O O Si O Si Si O O O Si O O Si O Si O Si O O O O Si O O Si O Si O O O O Si O O Si O O Si Si O O Si Si O Si Si O O O O Hf O O O O O O O O O Hf Hf O Hf Hf O O Hf O Hf O O O Hf O Hf Hf O O O O O O Hf Hf O O O Hf Hf O O Hf O Hf O O Hf O O O Hf O O O O Hf Hf O Hf O O O Hf O O O O Hf Hf O Nb O O La O Nb O O O O O O Nb La La O O O Nb La O Nb O La Nb La O O O O O O O O O", "tags": "100010011000011001001011001001101010111110011001111100111000010011110011221211122212221211122112112121212221221112121211222212211112221121112121111111111111111111111111111111111111", "positions_angstrom": [[6.438, 9.267, 9.824], [10.329, 9.98, 5.407], [3.38, 1.358, 6.11], [6.757, 5.049, 8.304], [0.748, 9.377, 9.887], [6.169, 8.656, 5.607], [4.841, 9.188, 7.789], [3.638, 8.631, 11.923], [5.685, 5.495, 13.417], [3.032, 5.545, 5.182], [8.821, 7.913, 5.483], [7.364, 7.682, 6.15], [7.902, 3.769, 6.335], [8.148, 7.442, 10.243], [3.088, 2.297, 10.455], [0.332, 0.782, 6.226], [10.494, 8.426, 7.516], [4.08, 2.128, 9.156], [10.331, 9.633, 8.605], [9.469, 2.91, 8.331], [9.22, 5.111, 10.054], [4.723, 3.605, 8.932], [5.747, 5.394, 10.694], [5.062, 0.864, 9.526], [10.488, 4.592, 6.627], [1.016, 7.548, 5.217], [10.046, 3.776, 9.627], [3.54, 8.05, 5.845], [9.413, 3.357, 6.771], [4.847, 5.612, 12.027], [10.493, 5.6, 14.033], [0.295, 0.471, 7.829], [10.014, 2.711, 10.818], [10.304, 8.426, 5.885], [4.17, 7.085, 12.035], [1.853, 0.997, 5.79], [0.559, 8.773, 11.401], [7.002, 3.06, 10.278], [7.301, 1.761, 14.775], [7.976, 5.312, 14.832], [6.418, 4.72, 14.623], [9.912, 2.078, 5.903], [6.963, 6.157, 5.847], [6.144, 0.557, 14.866], [0.943, 4.469, 9.096], [3.625, 4.202, 5.948], [1.872, 6.428, 7.348], [2.02, 8.658, 12.1], [7.697, 8.518, 9.179], [3.918, 9.127, 10.377], [6.126, 4.23, 9.594], [0.012, 2.93, 15.225], [3.558, 1.579, 7.717], [3.666, 2.724, 5.259], [8.349, 1.198, 13.652], [4.976, 9.746, 9.331], [3.944, 1.894, 12.973], [4.324, 0.111, 5.643], [2.386, 6.914, 5.864], [5.187, 4.408, 6.316], [7.48, 7.823, 7.75], [9.136, 6.42, 10.983], [4.714, 9.126, 6.188], [2.556, 3.998, 7.172], [0.021, 7.228, 11.235], [9.0, 6.256, 13.925], [3.131, 2.91, 11.973], [6.212, 3.466, 18.508], [6.7, 4.818, 6.693], [1.29, 4.928, 7.584], [8.498, 5.998, 12.4], [8.779, 9.764, 9.093], [6.387, 5.715, 25.754], [1.136, 8.469, 23.993], [2.898, 3.345, 20.462], [1.128, 5.741, 23.802], [9.973, 8.76, 18.572], [8.042, 2.116, 20.118], [0.919, 7.259, 19.953], [4.64, 8.471, 23.981], [4.639, 0.496, 23.796], [6.387, 0.465, 25.749], [6.347, 7.121, 21.824], [2.884, 5.716, 25.747], [9.889, 9.589, 24.291], [8.135, 1.752, 25.386], [2.935, 1.882, 21.89], [8.135, 7.001, 25.383], [1.182, 0.756, 21.685], [3.01, 0.925, 17.998], [7.925, 2.134, 16.237], [4.636, 1.754, 25.38], [4.635, 3.22, 23.991], [4.645, 0.682, 21.678], [6.447, 4.566, 22.073], [9.886, 8.154, 25.818], [2.595, 8.581, 18.328], [8.114, 0.71, 21.692], [6.384, 8.156, 25.805], [4.591, 6.046, 21.695], [4.636, 7.006, 25.375], [8.091, 4.624, 20.094], [6.384, 2.906, 25.815], [4.683, 4.649, 20.262], [1.132, 3.217, 23.99], [9.884, 5.712, 25.754], [8.142, 8.466, 23.993], [6.347, 8.528, 20.288], [9.882, 4.336, 24.283], [9.883, 2.904, 25.811], [5.837, 4.955, 16.118], [9.847, 4.61, 22.086], [8.138, 5.991, 21.657], [2.883, 4.337, 24.283], [9.904, 7.146, 21.908], [2.89, 8.156, 25.804], [2.887, 8.642, 20.318], [9.89, 0.464, 25.762], [9.944, 3.305, 20.389], [2.882, 4.618, 22.128], [2.884, 2.905, 25.81], [2.889, 9.588, 24.279], [8.142, 0.49, 23.805], [4.638, 5.741, 23.798], [4.631, 9.796, 20.196], [1.135, 1.752, 25.382], [2.891, 0.464, 25.747], [4.734, 2.094, 20.086], [6.415, 9.846, 22.067], [6.373, 1.924, 21.909], [2.283, 9.92, 16.85], [6.386, 4.337, 24.285], [8.133, 3.213, 23.991], [1.133, 7.003, 25.382], [9.894, 1.841, 21.829], [4.612, 7.264, 19.973], [8.134, 5.74, 23.801], [1.106, 5.967, 21.653], [1.156, 4.563, 20.202], [2.929, 9.877, 22.127], [1.132, 0.494, 23.801], [1.203, 2.106, 20.059], [6.393, 9.589, 24.28], [4.66, 2.051, 17.822], [4.378, 9.562, 16.064], [0.735, 7.222, 17.772], [6.604, 3.151, 14.204], [3.757, 4.407, 12.014], [8.922, 0.642, 17.993], [2.379, 0.2, 14.88], [9.842, 8.563, 20.444], [10.08, 9.748, 12.23], [9.874, 6.046, 17.441], [2.313, 4.237, 15.393], [8.146, 9.93, 20.085], [4.279, 9.619, 13.045], [2.158, 6.01, 17.697], [6.436, 3.314, 20.466], [8.312, 1.423, 11.25], [9.891, 9.777, 14.603], [8.176, 7.431, 20.168], [6.181, 0.602, 17.9], [6.222, 8.332, 18.118], [1.013, 4.007, 14.2], [4.345, 5.734, 17.947], [2.818, 7.141, 21.762], [4.129, 0.622, 14.392], [1.091, 9.769, 20.369], [1.385, 2.757, 17.225], [6.173, 9.637, 16.787], [8.169, 4.384, 17.292], [1.66, 3.088, 12.632], [4.248, 1.951, 15.878], [0.964, 8.353, 16.255], [7.989, 9.719, 16.278], [9.769, 9.814, 22.095], [9.004, 7.775, 14.352], [3.339, 3.567, 18.355], [0.508, 0.506, 16.914], [9.796, 3.029, 18.336]]}, "structure_after_r2SCAN": {"cell_angstrom": [10.5, 10.5, 31.0], "elements": "O O Si O O O O Si O O O Si O O O Si O Si Si O O O O O O O Si O Si Si O O O Si O O Si O Si O Si O O O O Si O O Si O Si O O O O Si O O Si O O Si Si O O Si Si O Si Si O O O O Hf O O O O O O O O O Hf Hf O Hf Hf O O Hf O Hf O O O Hf O Hf Hf O O O O O O Hf Hf O O O Hf Hf O O Hf O Hf O O Hf O O O Hf O O O O Hf Hf O Hf O O O Hf O O O O Hf Hf O Nb O O La O Nb O O O O O O Nb La La O O O Nb La O Nb O La Nb La O O O O O O O O O", "tags": "100010011000011001001011001001101010111110011001111100111000010011110011221211122212221211122112112121212221221112121211222212211112221121112121111111111111111111111111111111111111", "positions_angstrom": [[6.427, 9.306, 9.812], [10.329, 9.98, 5.407], [3.38, 1.358, 6.11], [6.757, 5.049, 8.304], [0.783, 9.327, 9.84], [6.169, 8.656, 5.607], [4.841, 9.188, 7.789], [3.568, 8.553, 11.789], [5.564, 5.442, 13.314], [3.032, 5.545, 5.182], [8.821, 7.913, 5.483], [7.364, 7.682, 6.15], [7.902, 3.769, 6.335], [8.087, 7.472, 10.262], [2.982, 2.268, 10.319], [0.332, 0.782, 6.226], [10.494, 8.426, 7.516], [4.077, 2.13, 9.129], [10.331, 9.633, 8.605], [9.469, 2.91, 8.331], [9.173, 5.162, 9.833], [4.723, 3.605, 8.932], [5.741, 5.391, 10.64], [5.051, 0.869, 9.535], [10.488, 4.592, 6.627], [1.016, 7.548, 5.217], [10.029, 3.802, 9.597], [3.54, 8.05, 5.845], [9.413, 3.357, 6.771], [4.766, 5.561, 11.907], [10.402, 5.558, 13.916], [0.295, 0.471, 7.829], [9.939, 2.806, 10.837], [10.304, 8.426, 5.885], [4.081, 7.018, 11.899], [1.853, 0.997, 5.79], [0.528, 8.677, 11.313], [6.981, 3.043, 10.225], [7.127, 1.606, 14.539], [7.873, 5.103, 14.637], [6.306, 4.563, 14.423], [9.912, 2.078, 5.903], [6.963, 6.157, 5.847], [5.981, 0.405, 14.655], [0.954, 4.46, 9.097], [3.625, 4.202, 5.948], [1.872, 6.428, 7.348], [1.966, 8.562, 12.039], [7.675, 8.534, 9.173], [3.855, 9.086, 10.269], [6.122, 4.224, 9.564], [-0.178, 2.809, 14.93], [3.558, 1.579, 7.717], [3.666, 2.724, 5.259], [8.188, 1.048, 13.441], [4.956, 9.758, 9.312], [3.874, 1.831, 12.77], [4.324, 0.111, 5.643], [2.386, 6.914, 5.864], [5.187, 4.408, 6.316], [7.48, 7.823, 7.75], [9.081, 6.376, 10.871], [4.714, 9.126, 6.188], [2.556, 3.998, 7.172], [-0.012, 7.139, 11.14], [8.872, 6.107, 13.766], [3.044, 2.873, 11.824], [6.014, 3.183, 18.204], [6.7, 4.818, 6.693], [1.29, 4.928, 7.584], [8.443, 5.802, 12.231], [8.778, 9.769, 9.09], [6.178, 5.423, 25.384], [0.928, 8.177, 23.623], [2.699, 3.062, 20.129], [0.92, 5.45, 23.432], [9.78, 8.507, 18.217], [7.849, 1.846, 19.793], [0.709, 6.989, 19.599], [4.432, 8.179, 23.612], [4.43, 0.204, 23.427], [6.178, 0.173, 25.379], [6.139, 6.834, 21.448], [2.675, 5.425, 25.378], [9.68, 9.297, 23.921], [7.926, 1.46, 25.016], [2.739, 1.594, 21.554], [7.927, 6.709, 25.014], [0.987, 0.474, 21.325], [2.822, 0.672, 17.675], [7.751, 1.949, 15.998], [4.428, 1.462, 25.01], [4.426, 2.928, 23.621], [4.441, 0.388, 21.32], [6.259, 4.281, 21.728], [9.678, 7.862, 25.448], [2.386, 8.329, 17.983], [7.905, 0.421, 21.333], [6.176, 7.864, 25.435], [4.376, 5.775, 21.335], [4.428, 6.714, 25.005], [7.894, 4.351, 19.745], [6.176, 2.614, 25.445], [4.494, 4.367, 19.94], [0.924, 2.925, 23.62], [9.675, 5.42, 25.384], [7.934, 8.174, 23.623], [6.136, 8.244, 19.912], [9.673, 4.044, 23.914], [9.674, 2.612, 25.441], [5.725, 4.78, 15.918], [9.642, 4.328, 21.732], [7.933, 5.717, 21.289], [2.674, 4.045, 23.914], [9.696, 6.86, 21.544], [2.681, 7.864, 25.435], [2.678, 8.36, 19.961], [9.681, 0.172, 25.393], [9.758, 3.018, 20.062], [2.674, 4.341, 21.776], [2.675, 2.613, 25.441], [2.681, 9.297, 23.91], [7.933, 0.198, 23.436], [4.429, 5.449, 23.428], [4.421, 9.518, 19.835], [0.926, 1.461, 25.013], [2.682, 0.173, 25.377], [4.535, 1.82, 19.779], [6.208, 9.554, 21.703], [6.169, 1.634, 21.574], [2.125, 9.687, 16.51], [6.178, 4.045, 23.915], [7.924, 2.921, 23.621], [0.925, 6.711, 25.012], [9.692, 1.54, 21.481], [4.388, 6.987, 19.615], [7.925, 5.448, 23.432], [0.898, 5.688, 21.283], [0.961, 4.288, 19.848], [2.723, 9.587, 21.764], [0.923, 0.202, 23.432], [1.009, 1.827, 19.728], [6.184, 9.297, 23.91], [4.494, 1.782, 17.545], [4.182, 9.385, 15.762], [0.556, 6.999, 17.399], [6.439, 3.001, 13.974], [3.686, 4.358, 11.86], [8.724, 0.415, 17.7], [2.227, 0.13, 14.61], [9.634, 8.281, 20.08], [10.013, 9.641, 12.094], [9.673, 5.852, 17.099], [2.175, 4.055, 15.175], [7.941, 9.649, 19.733], [4.244, 9.534, 12.876], [1.942, 5.765, 17.362], [6.232, 3.034, 20.142], [8.272, 1.383, 11.086], [9.722, 9.616, 14.398], [7.97, 7.15, 19.801], [5.99, 0.312, 17.631], [6.009, 8.047, 17.765], [0.865, 3.92, 13.98], [4.132, 5.463, 17.589], [2.598, 6.861, 21.405], [3.988, 0.531, 14.15], [0.881, 9.497, 20.017], [1.219, 2.486, 16.888], [5.987, 9.393, 16.465], [8.012, 4.173, 17.048], [1.569, 3.023, 12.446], [4.105, 1.85, 15.629], [0.817, 8.131, 15.884], [7.803, 9.519, 16.014], [9.555, 9.514, 21.735], [8.751, 7.627, 14.161], [3.151, 3.297, 18.058], [0.315, 0.247, 16.573], [9.626, 2.769, 18.027]]}, "run_times": ["melt and quench of 2 cells with the learned potential PET-MAD, 64 runs (180 atoms): 2,250 to 5,180 s each on 4 vCPUs (AMD EPYC, Intel Xeon).", "r²SCAN relaxation, 128 runs (180 atoms): 137 to 967 s each on 16 vCPUs (AMD EPYC, Intel Xeon).", "HSE06 single point, 4 runs (180 atoms): 591 to 1,078 s each on 16 vCPUs (AMD EPYC, Intel Xeon)."]}